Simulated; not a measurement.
{"formula": "Ni2PtAu", "space_group": "P4/nmm", "property": "optical response and colour of a metal", "method": {"name": "r²SCAN", "program": "dft", "known_error": "In our tests on 21 metals, its reflectance near 633 nm missed the measured one by 4 percentage points in the median, but by 19 to 28 in copper, TiN and AuAl₂, and in an earlier test by 38 in VN."}, "notes": ["The spectrum is that of independent particles, without local fields or spin–orbit coupling. The free electrons' damping isn't calculated, but taken as 0.1 eV. The transitions between bands are smeared by 0.1 eV, and their lifetimes, which would smooth peaks and dips, are left out.", "A reflectance is a flat surface's at normal incidence, and the colour is that of its mirror reflection in daylight. They and ε are means over polarisations. The film is free-standing and has that mean ε, and the sunlight is AM1.5G. The sphere is far smaller than the wavelength, and a value for a range is a mean over photon energy.", "r²SCAN puts the filled d bands of Au too high, so any transitions from them begin too low, in a true metal by some tenths of an eV. These are the figures of the magnetic order that is given, and can change much with that order. The plasma energy and colour can be far off if the moments are false.", "The lowest plasmon is taken as the first energy at which ε₁ rises through zero with an ε₂ under 2, or under 5 if that zero is sharp.", "The remaining notes are on the crystal's structure and ground state.", "r²SCAN can give a metal moments that are too large, or that the real one lacks, and can choose the wrong order."], "caution": "The crystal's structure or ground state is in some doubt; see the notes after the results.", "structure": {"origin_choice": 2, "cell": {"a": 2.744, "c": 14.43}, "sites": [["Ni", "2c", 0.25, 0.25, 0.0503], ["Ni", "2c", 0.25, 0.25, 0.2913], ["Pt", "2c", 0.25, 0.25, 0.8282], ["Au", "2c", 0.25, 0.25, 0.5796]], "relaxed_in": "r²SCAN", "starting_structure": "a calculated one from the Alexandria database"}, "values": {"unscreened_plasma_energy_of_free_electrons_eV": 5.94, "least_unscreened_plasma_energy_over_polarisations_eV": 5.39, "polarisation_of_plasmon_and_onset": "across c", "lowest_plasmon_eV": null, "interband_onset_eV": null, "reflectance_percent": {"450 nm": 60, "550 nm": 65, "633 nm": 69, "650 nm": 70}, "permittivity_at_633_nm": {"ε1": -13, "ε2": 18}, "interband_ε2": {"0.5 eV": 110, "0.75 eV": 57, "1 eV": 39, "1.25 eV": 30, "1.5 eV": 24, "2 eV": 17, "3 eV": 11, "5 eV": 5.5}, "plasmonic_quality_−ε1/ε2_at_633_nm": 0.71, "colour_CIELAB": {"L*": 85, "a*": 1, "b*": 5, "C*": 5}, "sunlight_absorbed_by_an_opaque_piece_percent": 28, "daylight_through_a_10_nm_film_percent": 24, "width_of_hyperbolic_range_eV": 0.0, "absorption_of_a_small_sphere_in_water_um2_per_um3": {"400 to 700 nm": 17, "700 to 1350 nm": 3.4}, "mean_interband_ε2_from_800_to_2500_nm": 45}, "ground_state": {"method": "r²SCAN", "program": "dft", "energy_above_hull_meV_per_atom": 66, "magnetic_order": "ferromagnetic", "kind_of_order_is_decided_in_this_method": false}, "notes_on_the_results": {"notes": ["The free electrons' plasma energy is 5.94 eV (6.2 across c and 5.4 along c). The plasmon is given for light polarised across c, where the crystal conducts best. That polarisation's ε₁ first rises through zero at 8.31 eV, but with an ε₂ of 3.1 that is too damped to count as a plasmon. With such a loss a zero counts only if its width is under a fifth of its energy, and this one's width is 7.35 eV. That polarisation has no plasmon up to 24 eV.", "For light polarised across c, the ε₂ of the transitions between bands is already over 1 at 0.3 eV, the lowest energy that is looked at, so no onset is given.", "At 633 nm, depending on the polarisation, it reflects 69% across c and 67% along c, a contrast of 2 points.", "The absorption of a small sphere of it in water has no strong, clear peak between 0.5 and 5 eV, but rises to 86 μm² per μm³ by 5 eV. The sphere's plasmon needs ε₁ near −3.5 and a small ε₂.", "From 6.03 eV to 6.98 eV, ε₁ is negative for one polarisation and positive for another, and that is the widest of several such stretches. But to count as hyperbolic it has to be larger in size than ε₂ in both, and no such range is 0.05 eV wide. Within that stretch it comes nearest at 6.38 eV, where ε is −0.37 + 5.2i across c and 0.31 + 4.5i along c.", "The remaining notes are on the crystal's structure and ground state.", "The magnetic order is undecided, since the lowest states are too close to rank with confidence."]}, "run_times": {"this_property": ["r²SCAN single point with independent-particle optics (8 atoms, 784 k-points, 143 bands, k·p interpolation between the k-points, spin-polarised): 4.6 min on 4 vCPUs (AMD EPYC)."]}}